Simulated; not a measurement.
{"formula": "Ni2MnIn", "space_group": "Fm-3m", "property": "relaxed structure and ground state", "method": {"name": "BEEF-vdW", "program": "VASP 6.6.1", "in_general": "The crystal is relaxed with density functional theory in VASP, a plane-wave PAW code, using BEEF-vdW, a nonlocal van der Waals functional that was trained on molecules, solids and surfaces, with spin. DFT starts from a learned potential's guess (PET-MAD or PET-OMat) where that lies near the starting structure, and from the starting structure too where the guess goes far. A few collinear magnetic orders are tried wherever a moment survives, and the relaxation keeps the starting symmetry unless such an order lowers it. All this is at 0 K, for perfectly ordered crystals, without zero-point energy, spin–orbit coupling or a Hubbard U. VASP gives the energies, forces and stresses, and our own optimiser moves the atoms and the cell, with the stress corrected for the finite cutoff."}, "structure": {"cell": {"a": 6.113}, "sites": [["Ni", "8c", 0.25, 0.25, 0.25], ["Mn", "4a", 0, 0, 0], ["In", "4b", 0.5, 0.5, 0.5]], "relaxed_in": "BEEF-vdW", "starting_structure": "a measured one from the Crystallography Open Database", "before_relaxation": {"space_group": "Fm-3m", "cell": {"a": 6.075}, "sites": [["Ni", "8c", 0.25, 0.25, 0.25], ["Mn", "4a", 0, 0, 0], ["In", "4b", 0.5, 0.5, 0.5]]}}, "values": {"volume_Å3_per_atom": 14.28, "density_g_per_cm3": 8.35, "formation_energy_eV_per_atom": -0.128, "band_gap_eV": 0.0, "magnetic_order": "ferromagnetic", "net_spin_moment_μB_per_formula_unit": 4.38, "largest_atomic_spin_moment_μB": 3.69}, "measured": ["Measured at an unlisted temperature: a = 6.075 Å (Buschow et al., Journal of Magnetism and Magnetic Materials 38, 1, 1983; COD 1537968). The relaxed volume is 1.9% larger."], "notes_on_the_results": {"notes": ["Relaxed Ni₂MnIn: space group Fm-3m, 4 atoms in the primitive cell, 14.28 Å³ per atom, 8.35 g/cm³", "Neighbours: Ni has 4 Mn at 2.65 Å, 4 In at 2.65 Å and 6 Ni at 3.06 Å. Mn has 8 Ni at 2.65 Å and 6 In at 3.06 Å. In has 8 Ni at 2.65 Å and 6 Mn at 3.06 Å.", "Formation energy: −0.128 eV per atom, from ferromagnetic fcc Ni (space group Fm-3m), α-Mn (space group I-43m, taken as ferrimagnetic, unlike the real metal) and tetragonal In (space group I4/mmm).", "Magnetism: ferromagnetic, with a net moment of 4.38 μB per formula unit (μ₀M = 0.893 T). The moments within atomic spheres, whose radii are about 0.4 of each atom's shortest bond and so grow with it, are Ni 0.35, Mn 3.69, In −0.03 μB.", "This is the lowest state found from six collinear starts. On the structure relaxed from parallel spins, rougher runs with fewer k-points give the states these energies in meV per Mn, by the share of Mn–Mn pairs that are opposed: parallel, 0; 1/4 at 4.32 Å and half at 6.11 Å, +37; half at 4.32 Å and all at 6.11 Å, +45; 2/3 at 4.32 Å and 1/3 at 6.11 Å, +48. With each relaxed and with the full k-points, the best other state of short period lies 52 meV per Mn higher. An order that turns over less often, as with two layers up and two down, or unevenly, as with one spin in four, lies closer to parallel spins, at +37 meV per Mn in the rougher runs, but isn't counted as the best other state. The list leaves out further states, from +56 up.", "Band gap (BEEF-vdW): none, so it is a metal. The density of states at the Fermi level, averaged over about 0.1 eV, is 0.68 per eV per atom. Its spin polarisation is 36%, in favour of the minority spin."]}, "run_times": {"this_calculation": ["VASP, BEEF-vdW single point, 7 runs (spin-polarised): from 25 s (4 atoms, 432 k-points, light settings) to 3.5 min (8 atoms, 256 k-points, light settings) on 16 vCPUs, summing to 11 min.", "VASP, BEEF-vdW single point, 2 runs (16 atoms, 128 k-points, spin-polarised, light settings): 4.6 to 7.0 min each on 32 vCPUs (AMD EPYC).", "The learned potential PET-OMat, finite-difference Hessian to precondition DFT's relaxation, 3 runs: from 8 s (4 atoms) to 9 s (8 atoms) on 4 vCPUs (Intel Xeon), summing to 25 s.", "VASP, BEEF-vdW relaxation, 3 runs (spin-polarised, 3 steps): from 1.8 min (4 atoms, 7×7×7 k-mesh) to 8.1 min (8 atoms, 500 k-points) on 16 vCPUs, summing to 14 min.", "VASP, BEEF-vdW single point with band energies (4 atoms, 12×12×12 k-mesh, bands at 72 k-points, spin-polarised): 2.6 min on 16 vCPUs (AMD EPYC).", "Together these used 14 vCPU-hours."]}}